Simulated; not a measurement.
{"title": "The residual resistivity of Mo2N (fcc metal with ordered N in half of its octahedral holes) with H on sites of N, 3.1 for each 100 of all its sites, which is 9% of its N sites", "composition, at.%": {"Mo": 66.7, "N": 30.2, "H": 3.1}, "the perfect crystal": "Mo2N (fcc metal with ordered N in half of its octahedral holes), I4_1/amd (141)", "series": ["The residual resistivity of Mo2N (fcc metal with ordered N in half of its octahedral holes) with H on sites of N", "The residual resistivity of Mo2N (fcc metal with ordered N in half of its octahedral holes) with defects, about 3 for each 100 of all the crystal's sites", "The residual resistivity of nitrides with H on sites of N, about 3 for each 100 of all the crystal's sites"], "method": "The Kubo–Greenwood formula, summed by our own script on the levels and velocities of plane-wave PAW DFT in VASP 6.6.1, in r²SCAN, PBEsol and LDA, all on structures that PBEsol relaxed at 520 eV on 2×2×2 k-points. Each method has one self-consistent run on each cell, on 8 other inequivalent k-points, at 400 eV, with a Gaussian smearing of 0.1 eV and the PBE PAW datasets H, N and Mo. The runs have no spin, and no moments were tried. A periodic cell conducts perfectly by itself, so each one's conductivity, as a mean over directions, was summed with an added scattering rate η of 0.1 to 0.5 eV (a Lorentzian's half width), and fitted to 1/(ρ + aη) + cη. The result is the cells' mean ρ, and the extrapolation is our own. The atoms are at rest, so it leaves out phonons, as well as grain boundaries, surfaces, spin–orbit coupling and localisation beyond the cell.", "structures found by": "Three supercells of different shapes each had 128 Mo and 64 N sites. In each, 6 random N atoms were replaced by H. Each cell was shaken and relaxed on the learned potential PET-MAD, and PBEsol then relaxed its atoms and its cell. The disorder is frozen in, and wasn't annealed. We didn't calculate whether the crystal would hold so much, or would hold it in this form, so a real film may instead have other defects, clusters or a second phase.", "our tests": "We compared about 680 of our results with about 3 defects for each 100 sites, in PBEsol, with the dilute limit by another method and program, which they needn't match exactly. In hosts with ample carriers, about 530 defects with no spin gave a median of 0.99 times that limit, with four fifths between 0.78 and 1.22 times, and all between 0.3 and 2.5. Another 70 weak scatterers, whose limit is under 5 µΩ·cm, gave 0.8 to 2.3 times, and 34 that were run with spin 0.2 to 1.9. In semimetals and other hosts with few carriers, 46 gave 0.1 to 3.3 times. That leaves out the cases that we call unresolved and ten whose guests lay in another place, and no larger amount was compared. The functionals share these errors, so their spread is no bound on them.", "lab check": "This method narrowly passed its lab check on crystals. r²SCAN (or PBEsol, for three with moments) was off by a factor of 1.32 on average, where our limit for passing is 1.35, against the measured residual resistivities of 21 crystals with 2 to 26% of vacancies or solutes. It gave 0.6 to 1.3 times the measured value, but 3.5 times for one nitride whose perfect crystal is unstable. It put in the right order all ten pairs that differ only in amount, and whose measured values differ by over 20%. None had interstitials or exchanged atoms, and none was of NiAl, TiN, Ru, Mo, Rh or Ir.", "doubts": ["Some of these results are doubtful; see the notes after them."], "results": {"r²SCAN": {"the same for the perfect crystal, which should give zero, µΩ·cm": 6.6, "states at the Fermi level, per eV and atom": 0.52}}, "the methods' range, as % of their mean": 3, "the resistivity over the number of defects for each 100 of all the sites, µΩ·cm": {"r²SCAN": 15}, "each element's rough share of the states at the Fermi level within the atoms' spheres, in r²SCAN, %": {"Mo": 96, "N": 4, "H": 0}, "the first cell": {"vectors, Å": [[-6.292, -10.491, -4.005], [10.497, -6.297, -4.013], [2.089, -6.275, 11.977]], "atoms, Å": [["H", 2.09, -12.57, -2.01], ["H", 6.33, -18.9, 3.97], ["H", -2.11, -14.66, 3.99], ["H", 0.0, -6.3, 2.01], ["H", -0.04, -12.6, 7.98], ["H", -2.07, -12.57, -2.03], ["N", 2.1, -14.69, -4.06], ["N", 2.15, -18.88, 3.9], ["N", 2.1, -16.76, 6.03], ["N", 4.2, -16.77, 0.04], ["N", 4.2, -14.69, 1.91], ["N", 6.3, -14.7, -4.06], ["N", 6.3, -12.59, -1.95], ["N", 6.29, -16.77, 6.02], ["N", -4.19, -12.59, 0.02], ["N", 6.31, -16.81, -2.12], ["N", -2.08, -10.47, -4.07], ["N", -2.1, -8.39, -1.96], ["N", -2.1, -12.57, 5.95], ["N", -0.01, -12.58, 0.04], ["N", 0.0, -10.48, 1.88], ["N", 2.11, -10.52, -4.08], ["N", 2.08, -8.39, -1.96], ["N", 2.05, -14.66, 4.01], ["N", 2.09, -12.56, 5.93], ["N", 4.19, -12.58, 0.05], ["N", 4.19, -10.49, 1.89], ["N", 6.31, -10.52, -4.11], ["N", 6.29, -8.37, -1.97], ["N", 6.28, -14.71, 4.04], ["N", 6.3, -12.56, 5.97], ["N", 8.4, -12.61, 0.05], ["N", 8.4, -10.49, 1.89], ["N", -2.11, -10.53, 4.08], ["N", 8.4, -14.69, 1.9], ["N", -0.01, -8.4, -0.06], ["N", -0.01, -10.48, 10.04], ["N", 2.08, -10.46, 4.07], ["N", 2.1, -8.38, 5.92], ["N", 4.18, -8.4, -0.02], ["N", 4.17, -6.25, 1.95], ["N", 4.15, -12.58, 7.87], ["N", 2.09, -4.2, -1.91], ["N", 6.29, -10.46, 4.05], ["N", 6.29, -8.36, 5.9], ["N", 8.38, -8.41, 0.02], ["N", 2.1, -16.75, -2.12], ["N", 8.39, -12.59, 7.88], ["N", 6.3, -4.16, -1.9], ["N", 10.53, -10.47, 3.99], ["N", 4.2, -18.87, 1.91], ["N", 0.01, -4.22, -0.06], ["N", 0.04, -2.12, 1.98], ["N", -0.01, -8.41, 8.06], ["N", 10.49, -12.57, 6.01], ["N", 2.09, -6.28, 4.06], ["N", 2.11, -4.2, 5.92], ["N", 4.21, -4.19, -0.06], ["N", 4.2, -8.34, 8.03], ["N", -2.09, -16.76, 6.02], ["N", 0.0, -16.75, 0.06], ["N", -0.01, -14.67, 1.91], ["N", -4.18, -16.74, 7.94], ["N", 4.2, -14.66, -5.94], ["Mo", 2.1, -14.65, -1.96], ["Mo", 4.2, -14.64, -3.84], ["Mo", 4.19, -14.67, -0.18], ["Mo", 2.11, -14.69, 1.92], ["Mo", 2.09, -18.86, 5.99], ["Mo", 4.24, -18.87, 4.0], ["Mo", 2.12, -12.6, -3.99], ["Mo", 0.0, -12.58, -2.04], ["Mo", 4.21, -16.79, 2.13], ["Mo", 6.3, -16.74, -0.02], ["Mo", 6.29, -16.81, 3.92], ["Mo", 4.2, -16.8, 5.8], ["Mo", 6.3, -14.68, -1.96], ["Mo", -2.1, -8.35, 0.16], ["Mo", -2.08, -8.4, 3.83], ["Mo", 6.3, -14.67, 1.93], ["Mo", 4.2, -12.58, -6.03], ["Mo", -2.1, -12.58, 8.02], ["Mo", 6.31, -12.6, -4.06], ["Mo", 4.17, -12.59, -2.05], ["Mo", -4.19, -12.59, 2.13], ["Mo", -2.1, -12.56, -0.06], ["Mo", -2.1, -12.64, 3.86], ["Mo", 6.29, -18.9, 2.01], ["Mo", -2.09, -10.51, -1.97], ["Mo", 0.01, -10.52, -3.84], ["Mo", 0.01, -10.49, -0.21], ["Mo", -2.09, -10.46, 1.97], ["Mo", -2.11, -14.66, 5.95], ["Mo", -0.04, -14.68, 4.02], ["Mo", 0.0, -14.64, 7.92], ["Mo", -4.2, -8.36, -2.15], ["Mo", -0.02, -12.58, 2.15], ["Mo", 2.1, -12.57, -0.04], ["Mo", 2.09, -12.57, 3.84], ["Mo", 0.0, -12.59, 6.01], ["Mo", 2.1, -10.49, -1.98], ["Mo", 4.2, -10.49, -3.86], ["Mo", 4.19, -10.49, -0.19], ["Mo", 2.09, -10.45, 1.97], ["Mo", 2.07, -14.67, 6.11], ["Mo", 4.19, -14.69, 4.01], ["Mo", 4.19, -14.67, 7.92], ["Mo", -0.01, -8.41, -2.17], ["Mo", 4.19, -12.58, 2.14], ["Mo", 6.3, -12.59, 0.12], ["Mo", 6.29, -12.58, 3.88], ["Mo", 4.2, -12.61, 5.8], ["Mo", 6.29, -10.49, -2.01], ["Mo", 8.4, -10.5, -3.85], ["Mo", 8.43, -10.5, -0.19], ["Mo", 6.3, -10.48, 1.95], ["Mo", 6.29, -14.67, 6.12], ["Mo", 8.39, -14.69, 4.0], ["Mo", 6.3, -8.42, -4.06], ["Mo", 4.2, -8.4, -2.11], ["Mo", 8.38, -12.59, 2.14], ["Mo", 0.0, -6.29, 3.98], ["Mo", 10.5, -12.57, 3.92], ["Mo", 8.39, -12.6, 5.79], ["Mo", -2.1, -10.5, 6.17], ["Mo", -0.01, -10.46, 4.0], ["Mo", -0.01, -10.5, 7.94], ["Mo", 8.39, -16.85, 5.78], ["Mo", -0.01, -8.38, 2.03], ["Mo", 2.09, -8.33, 0.14], ["Mo", 2.09, -8.37, 3.82], ["Mo", 0.0, -8.39, 5.96], ["Mo", -2.1, -6.29, -2.02], ["Mo", 2.04, -12.58, 8.01], ["Mo", 0.0, -6.3, 0.03], ["Mo", 8.43, -12.6, -2.05], ["Mo", 2.04, -10.48, 6.16], ["Mo", 4.18, -10.48, 4.0], ["Mo", 4.18, -10.5, 7.97], ["Mo", 2.09, -10.49, 9.81], ["Mo", 4.19, -8.37, 2.07], ["Mo", 6.29, -8.35, 0.12], ["Mo", 6.29, -8.37, 3.83], ["Mo", 4.19, -8.37, 5.93], ["Mo", 2.13, -6.28, -2.0], ["Mo", 6.28, -12.57, 8.06], ["Mo", 4.2, -6.3, -0.13], ["Mo", 2.07, -6.29, 1.95], ["Mo", 6.28, -10.47, 6.14], ["Mo", 8.39, -10.48, 3.99], ["Mo", 8.38, -10.48, 7.97], ["Mo", 4.2, -4.22, -2.16], ["Mo", 8.4, -8.38, 2.1], ["Mo", 10.48, -8.37, 0.05], ["Mo", 4.19, -18.88, -0.18], ["Mo", 2.09, -18.87, 1.83], ["Mo", 6.31, -6.26, -2.0], ["Mo", 10.49, -12.56, 8.1], ["Mo", 8.41, -6.29, -0.18], ["Mo", 6.3, -6.27, 1.97], ["Mo", 10.51, -10.48, 6.09], ["Mo", -4.16, -14.68, 4.01], ["Mo", 6.28, -20.94, 3.93], ["Mo", 2.11, -14.69, -6.17], ["Mo", 0.0, -4.23, 2.04], ["Mo", 2.1, -4.17, 0.18], ["Mo", 2.09, -4.19, 3.81], ["Mo", 10.49, -10.46, 1.9], ["Mo", 10.5, -14.67, 6.12], ["Mo", 2.1, -8.39, 8.02], ["Mo", 0.01, -2.1, -0.1], ["Mo", 8.41, -8.4, -2.07], ["Mo", 2.11, -6.28, 6.16], ["Mo", 4.2, -6.3, 4.05], ["Mo", -2.11, -16.73, 3.92], ["Mo", 2.1, -6.28, 9.85], ["Mo", 4.2, -4.15, 2.03], ["Mo", 0.0, -14.6, -3.81], ["Mo", 0.02, -14.66, -0.2], ["Mo", -2.09, -14.68, 2.01], ["Mo", 4.16, -8.38, 10.11], ["Mo", 6.28, -8.38, 8.0], ["Mo", -2.1, -12.58, -4.01], ["Mo", -4.16, -12.58, -2.07], ["Mo", -0.02, -16.76, 2.15], ["Mo", 2.1, -16.78, 0.0], ["Mo", 2.1, -16.78, 3.93], ["Mo", 0.0, -16.76, 5.8], ["Mo", 4.21, -16.78, -5.96], ["Mo", -4.18, -10.51, -3.85], ["Mo", -4.17, -10.49, -0.2], ["Mo", 4.21, -16.77, -2.06]]}, "notes_on_the_results": {"doubts": ["The perfect crystal should give zero, but gives 6.6 µΩ·cm in r²SCAN, 7.0 µΩ·cm in PBEsol and 7.0 µΩ·cm in LDA, as the fit can take low transitions between a crystal's own bands for scattering, and a distorted host may truly scatter. This value may be too high by about as much.", "Even with no defects, the shaken crystal's atoms ended 0.11 Å (rms) from the sites that another functional gave, so the host is unstable, or its structure depends on the functional. Its own distortion is in these values and in the perfect crystal's.", "Even the perfect crystal changed its shape by 3% as it relaxed, from the one that another functional gave, and so may no longer have the named structure."]}, "run_times": ["relaxations with the learned potential PET-MAD, and not DFT, 4 runs (192 atoms): 38 to 66 s each on 4 vCPUs (AMD EPYC).", "PBEsol relaxation, in VASP, 6 runs (192 atoms): 1,662 to 5,048 s each on 32 vCPUs (AMD EPYC, Intel Xeon).", "r²SCAN single point with optical matrix elements, in VASP, 6 runs (192 atoms): 1,246 to 2,508 s each on 32 vCPUs (AMD EPYC, Intel Xeon).", "PBEsol single point with optical matrix elements, in VASP, 6 runs (192 atoms): 1,261 to 2,248 s each on 32 vCPUs (AMD EPYC).", "LDA single point with optical matrix elements, in VASP, 6 runs (192 atoms): 1,102 to 1,608 s each on 32 vCPUs (AMD EPYC, Intel Xeon)."]}